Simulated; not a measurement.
{"formula": "BaAlPbH", "space_group": "P3m1", "property": "orbital make-up of the electronic states", "method": {"name": "r²SCAN+rVV10, with Löwdin's projections of the states", "program": "our DFT code", "known_error": "In our tests on 61 crystals, our DFT code and VASP agreed within 0.05 eV on a centre and 1 point on a share nine times in ten, but another choice of orbitals often changes a share by 10 to 60% of itself, and typically moves a centre by 0.1 eV, or by 0.3 for an early metal's d and 0.7 for a metal's p."}, "notes": ["Our DFT code projects the states on free atoms' orbitals, made orthogonal by Löwdin's method, and our own script averages over energy, so counts and shares are approximate.", "A shell's centre is the mean energy of the middle 80% of its filled states, over all its element's atoms, and its marks are the means around their 10% and 90% points. Its count includes its share of the bonds, so a formally empty shell has one too.", "The shares of the highest filled and the lowest empty state are means over any states that are degenerate with them. Those within 0.3 eV can differ, since a flatter band nearby can outweigh that state.", "The rest of the states lies in shells that aren't named, such as most elements' outer s, or in no orbital, as between the atoms. At the lowest empty state it is so large that the named shells are a poor description. Most metals' empty p shells aren't projected on, so their neighbours' counts and shares take in part of that weight.", "The empty d shell of Ba is projected on for the shares, and not for the counts.", "The d shell of Ba is wide enough to take in part of the neighbours' states, so its weight in the filled states can be too high.", "These states are calculated without spin–orbit coupling, which would split Ba 5p and Pb 6p, and could mix or swap the make-up of the band edges.", "The remaining notes are on the crystal's structure and ground state.", "The ground state's two gaps alone don't show whether spin–orbit coupling has inverted the bands.", "Without spin–orbit coupling, the gap in r²SCAN+rVV10 of a compound of Pb, Bi or Po can be far wider than the real one, as it is in PbTe and Bi₂Te₃.", "With spin–orbit coupling a gap in r²SCAN+rVV10 is usually too narrow, unless the bands are inverted, so it needn't be nearer the real one than the gap without."], "values": {"filled_shells": {"Ba 5p": {"electrons_per_atom": 6.0, "centre_eV": -13.69, "lower_mark_eV": -13.9, "upper_mark_eV": -13.0}, "Al 3p": {"electrons_per_atom": 2.2, "centre_eV": -3.51, "lower_mark_eV": -9.8, "upper_mark_eV": -0.9}, "Pb 6s": {"electrons_per_atom": 1.5, "centre_eV": -8.64, "lower_mark_eV": -9.5, "upper_mark_eV": -5.3}, "Pb 6p": {"electrons_per_atom": 3.5, "centre_eV": -1.7, "lower_mark_eV": -4.9, "upper_mark_eV": -0.7}, "H 1s": {"electrons_per_atom": 1.3, "centre_eV": -4.85, "lower_mark_eV": -6.2, "upper_mark_eV": -1.6}}, "shares_within_0.3_eV_of_the_valence_band_top_percent": {"Pb 6p": 59, "Al 3p": 27, "Ba 5d": 9, "H 1s": 2, "the rest": 3}, "shares_within_0.3_eV_of_the_conduction_band_bottom_percent": {"Ba 5d": 41, "Al 3p": 30, "Pb 6s": 8, "Pb 6p": 5, "H 1s": 1, "the rest": 16}, "shares_of_the_highest_filled_state_percent": {"Pb 6p": 66, "Al 3p": 29, "Ba 5d": 3, "the rest": 2}, "shares_of_the_lowest_empty_state_percent": {"Pb 6s": 30, "Al 3p": 10, "Ba 5d": 6, "H 1s": 1, "the rest": 54}}, "structure": {"cell": {"a": 4.639, "c": 5.322}, "sites": [["Ba", "1a", 0, 0, 0], ["Al", "1b", "1/3", "2/3", 0.4257], ["Pb", "1c", "2/3", "1/3", 0.5536], ["H", "1b", "1/3", "2/3", 0.1036]], "relaxed_in": "r²SCAN+rVV10", "starting_structure": "a calculated one, made by putting other elements into a structure from the Materials Project or the Crystallography Open Database and relaxing it with the learned potential PET-OMat"}, "ground_state": {"method": "r²SCAN+rVV10", "program": "our DFT code", "energy_above_hull_meV_per_atom": 0, "magnetic_order": "none"}, "notes_on_the_results": {"notes": ["Energies are from the valence-band top, and states are counted down to −12 eV, or −17 for Ba 5p, Al 3p, Pb 6s and Pb 6p. A shell may have gaps between its marks, so its centre is a mean and needn't be a level. Weight in a distant band can pull a mark far out, and the centre too.", "The highest energy at which Ba 5p holds most of the states is −13.48 eV, and the next band begins 3.45 eV above that."]}, "run_times": {"this_property": ["Our DFT code, r²SCAN+rVV10 single point with density of states, 2 runs (4 atoms, 294 k-points, 2,156-point k-mesh for the density of states): 14 to 40 s each on 4 vCPUs.", "Of these, the runs added for the analysis of the shells (methods run: r²SCAN+rVV10) used 2.7 vCPU-minutes.", "Of these, the runs added for the analysis of the band edges (methods run: r²SCAN+rVV10) used 56 vCPU-seconds.", "A calculation may also rest on runs that weren't added for it."]}}